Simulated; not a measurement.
{"formula": "C30H24N4O2", "space_group": "P1", "property": "Bader charges", "method": {"name": "r²SCAN+rVV10, with Bader's analysis of the density", "program": "our DFT code", "known_error": "In our tests on over 100 crystals, our DFT code's and VASP's mean charges of an element differed by 0.01 e in the median, and by about 0.3 e at most, in perchlorates, where our DFT code's match a calculation with all the electrons."}, "notes": ["Sites are numbered by element in the order of the structure's list, and are given only where an element's atoms differ by 0.05 e or more.", "A Bader charge is not an oxidation state: in a salt it's usually smaller, and in an alloy it also counts how the atoms share the space.", "Our own script averages the atoms' charges, and gives any maximum of the density on a bond between two like atoms of a non-metal or metalloid to those atoms.", "The remaining notes are on the crystal's structure and ground state.", "In a crystal of molecules, the gap in r²SCAN+rVV10 was typically 35 to 45% narrower than by G₀W₀ in our tests."], "structure": {"cell": {"a": 7.937, "b": 8.89, "c": 9.45, "alpha": 107.28, "beta": 113.2, "gamma": 95.66}, "sites": [["C", "1a", 0, 0, 0], ["C", "1a", 0.0028, 0.1871, 0.2402], ["C", "1a", 0.1255, 0.4919, 1.006], ["C", "1a", 0.155, 0.5486, 0.17], ["C", "1a", 0.1793, 0.1395, 0.2959], ["C", "1a", 0.1824, 0.027, 0.1534], ["C", "1a", 0.2371, 0.3977, 0.9579], ["C", "1a", 0.2949, 0.5067, 0.2856], ["C", "1a", 0.337, 0.9652, 0.1586], ["C", "1a", 0.3455, 0.864, 0.0056], ["C", "1a", 0.3781, 0.3571, 0.0753], ["C", "1a", 0.4048, 0.4095, 0.2388], ["C", "1a", 0.526, 0.975, 0.6854], ["C", "1a", 0.5578, 0.0937, 0.8473], ["C", "1a", 0.642, 0.7839, 0.2842], ["C", "1a", 0.6493, 0.9481, 0.3529], ["C", "1a", 0.6591, 0.5062, 0.7361], ["C", "1a", 0.6694, 0.25, 0.1175], ["C", "1a", 0.6785, 0.5952, 0.8928], ["C", "1a", 0.7177, 0.1404, 0.0041], ["C", "1a", 0.7543, 0.5765, 0.6665], ["C", "1a", 0.8056, 0.7293, 0.3373], ["C", "1a", 0.7912, 0.753, 0.9781], ["C", "1a", 0.8196, 0.0551, 0.4792], ["C", "1a", 0.8646, 0.7355, 0.7513], ["C", "1a", 0.8836, 0.8251, 0.9074], ["C", "1a", 0.8954, 0.109, 0.0716], ["C", "1a", 0.9434, 0.2993, 0.3394], ["C", "1a", 0.9765, 0.8368, 0.4582], ["C", "1a", 0.9827, -0.0002, 0.5306], ["H", "1a", 0.0295, 0.0437, 0.9127], ["H", "1a", 0.0157, 0.5223, 0.9144], ["H", "1a", 0.1034, 0.7929, 0.4991], ["H", "1a", 0.0687, 0.6242, 0.206], ["H", "1a", 0.1151, 0.083, 0.6275], ["H", "1a", 0.1753, 0.3343, 0.5198], ["H", "1a", 0.2163, 0.3558, 0.831], ["H", "1a", 0.2778, 0.736, 0.9663], ["H", "1a", 0.2704, 0.9048, 0.9052], ["H", "1a", 0.3188, 0.5476, 0.4136], ["H", "1a", 0.4037, 0.9858, 0.5859], ["H", "1a", 0.4911, 0.873, 0.0239], ["H", "1a", 0.474, 0.0936, 0.4014], ["H", "1a", 0.5102, 0.3739, 0.3277], ["H", "1a", 0.5028, 0.8508, 0.6834], ["H", "1a", 0.5086, 0.699, 0.1931], ["H", "1a", 0.571, 0.3832, 0.6696], ["H", "1a", 0.606, 0.5412, 0.9489], ["H", "1a", 0.6496, 0.9946, 0.6628], ["H", "1a", 0.7458, 0.5086, 0.5467], ["H", "1a", 0.798, 0.6011, 0.2864], ["H", "1a", 0.8232, 0.1819, 0.5347], ["H", "1a", 0.8075, 0.8213, 0.1007], ["H", "1a", 0.9347, 0.7902, 0.6944], ["O", "1a", 0.0611, 0.3776, 0.5], ["O", "1a", 0.3039, 0.1966, 0.4448], ["N", "1a", 0.4256, 0.167, 0.8617], ["N", "1a", 0.4878, 0.0091, 0.3081], ["N", "1a", 0.4913, 0.2615, 0.0262], ["N", "1a", 0.7757, 0.3307, 0.2805]], "relaxed_in": "r²SCAN+rVV10", "starting_structure": "a measured one from the Crystallography Open Database"}, "values": {"mean_charges_e": {"C": 0.14, "H": 0.1, "O": -1.21, "N": -1.09}, "charges_of_unlike_sites_e": {"C1": 0.05, "C2": -0.01, "C3": -0.04, "C4": -0.04, "C5": 0.88, "C6": -0.02, "C7": -0.03, "C8": -0.03, "C9": 0.51, "C10": -0.03, "C11": 0.33, "C12": -0.01, "C13": -0.01, "C14": 0.59, "C15": -0.03, "C16": 0.38, "C17": -0.06, "C18": 1.03, "C19": -0.05, "C20": 0.0, "C21": -0.05, "C22": -0.04, "C23": -0.06, "C24": -0.04, "C25": -0.05, "C26": -0.04, "C27": -0.01, "C28": 1.26, "C29": -0.05, "C30": -0.05, "H1": 0.05, "H2": 0.08, "H3": 0.04, "H4": 0.06, "H5": 0.1, "H6": 0.63, "H7": 0.08, "H8": 0.07, "H9": 0.05, "H10": 0.05, "H11": 0.06, "H12": 0.05, "H13": 0.5, "H14": 0.09, "H15": 0.04, "H16": 0.07, "H17": 0.08, "H18": 0.04, "H19": 0.04, "H20": 0.07, "H21": 0.08, "H22": 0.06, "H23": 0.06, "H24": 0.06, "N1": -0.75, "N2": -1.35, "N3": -0.94, "N4": -1.31}, "mean_basin_volumes_Å3": {"C": 10.1, "H": 6.2, "O": 17.5, "N": 13.7}}, "ground_state": {"method": "r²SCAN+rVV10", "program": "our DFT code", "energy_above_hull_meV_per_atom": 189, "magnetic_order": "none"}, "notes_on_the_results": {"notes": ["The basins leave out 4% of the cell, where the density is under 0.001 electrons per bohr³.", "The remaining notes are on the crystal's structure and ground state.", "Its volume ends 7% smaller than in the measured structure from which it began. The calculation leaves out thermal and zero-point expansion."]}, "run_times": {"this_property": ["Our DFT code, r²SCAN+rVV10 single point with Bader charges (60 atoms, 80 k-points): 78 s on 16 vCPUs (Intel Xeon)."]}}